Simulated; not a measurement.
{"material": "amorphous SiO₂/largely crystalline HfO₂ with an oxide layer of 75% Ba and 25% Ga", "family": "dipole layers between amorphous silica and largely crystalline hafnia", "design": {"dopant": "Ba", "codopant": "Ga", "share": 25}, "added_cations_1e14_per_cm2": {"Ba": 5.44, "Ga": 1.81}, "method": "Learned potentials made this structure. NEP89 quenched the two films, and PET-MAD relaxed them, and then, with every mass set to 25 u, melted the middle of the stack at 5000 K, held it at 3200 K for 4.5 ps, cooled it to 1400 K in 9 ps and then to 100 K, and relaxed it. r²SCAN at 500 eV (PAW, Γ point, dipole correction) then relaxed it for up to 12 steps, towards 0.12 eV/Å. Atoms tagged 0 stayed where the potentials put them, and those tagged 2 moved as one body. The undoped stacks' and crystalline oxides' values were calculated beforehand in the DFT code, with the same PAW files. A threshold shift is the vacuum step of a blank, which is the same stack with a layer of HfO₂, less this stack's.", "check_against_measurements": "This method missed its check: for six elements, differences between mean shifts were 0.32 V off, where 0.25 was allowed and predicting no change gives 0.44. That supports a large change's direction, and not its size. The other quantities are unchecked. No measured shift was compared for Ba. No measured shift was compared for Ga.", "limits": "There is no silicon channel, gate metal or fixed charge, and the layer was put at the interface by hand. The potentials have no explicit long-range electrostatics. PET-MAD's energies favour large dipoles more than r²SCAN's do, so it probably exaggerates differences between layers. The slab's free faces can set its gap. The melt's height is fixed by an assumed volume for each oxide, which the added thickness mostly repeats.", "note": "This is one small glass. Its step scatters from glass to glass by 0.6 to 1.2 V, depending on the layer, so only the mean of many is a prediction. A state's shares are as the DFT code divides it among the atoms, and another division would give other shares.", "zero_of_the_shifts": "The blank only adds HfO₂ to HfO₂, which should shift nothing, yet its vacuum step lies 0.26 ± 0.05 V from that of the stack with no layer, for an unknown cause. So the zero of these shifts is unsure by about that much, and those from the blank were mostly more negative than the measured ones.", "threshold_shift_of_all_cells_V": {"mean": -0.986, "standard_error": 0.088, "cells": 128, "mean_from_the_stack_with_no_layer": -0.721}, "r2SCAN": {"vacuum_step_hafnia_less_silica_eV": -1.443, "slab_gap_eV": 3.601, "highest_filled_state_shares": {"O": 0.93, "Si": 0.03, "Hf": 0.0, "Ga": 0.0, "Ba": 0.03}, "lowest_empty_state_shares": {"O": 0.41, "Si": 0.0, "Hf": 0.57, "Ga": 0.02, "Ba": 0.0}, "threshold_shift_V": 0.467, "largest_force_left_eV_per_angstrom": 0.092, "dopants": {"Ba": {"effective_coordination_number": 5.52, "oxygen_bond_angstrom": 2.714, "share_of_its_oxygens_on_Si": 0.6, "share_of_its_oxygens_on_Hf": 0.53}, "Ga": {"effective_coordination_number": 3.87, "oxygen_bond_angstrom": 1.851, "share_of_its_oxygens_on_Si": 0.38, "share_of_its_oxygens_on_Hf": 0.62}}, "Si_O_Si_bridges": 41, "oxygens_on_one_Si": 14, "O_O_bonds": 0}, "structure_from_the_learned_potentials": {"cell_angstrom": [10.5, 10.5, 29.0], "elements": "O O O O O O Si O Si Si Si O O O O O Si Si Si O O O O O O Si Si Si O O O Si O O O O Si O O O O Si O O O O Si Si O O Si Si O O Si O O O O O Si Si Si Si O O O Si O O O Si O O Hf O O Hf O Hf O O O Hf O Hf O O O O Hf O Hf Hf Hf Hf O O O O O O Hf O O O Hf O Hf O O O O Hf O O Hf Hf O O O Hf O O Hf O Hf O O O Hf Hf O O O Hf Hf O O O O Hf O O O Ga Ba Ba O Ga Ba Ba O O Ba O Ba O O O O", "tags": "10111001101101000101001001100010000101111001000010001111001111100101010121112212222122111221211121121122211112112222121221122112211122122111222111111111111111111", "positions_angstrom": [[7.947, 2.617, 9.629], [5.072, 6.774, 6.316], [4.949, 6.587, 9.961], [0.892, 8.514, 11.929], [0.497, 9.701, 9.66], [7.881, 7.636, 5.979], [1.552, 8.604, 6.322], [7.546, 6.7, 10.36], [4.568, 5.094, 9.406], [4.148, 9.952, 6.154], [7.26, 0.75, 13.919], [3.725, 4.044, 10.342], [2.979, 3.093, 6.223], [5.763, 2.718, 11.208], [3.766, 5.393, 8.046], [9.77, 1.144, 8.411], [4.413, 2.364, 6.455], [7.486, 9.707, 11.134], [8.202, 1.289, 8.815], [6.046, 4.399, 9.228], [1.189, 4.68, 7.805], [5.832, 3.13, 6.147], [2.178, 10.054, 13.681], [2.469, 7.542, 7.186], [9.342, 5.638, 5.258], [1.323, 8.411, 10.298], [4.104, 2.602, 11.1], [9.357, 4.074, 5.705], [6.7, 7.83, 8.171], [0.802, 9.751, 7.185], [0.929, 6.892, 9.669], [0.252, 5.694, 8.666], [4.373, 0.968, 5.607], [9.897, 6.681, 7.666], [2.63, 5.498, 5.723], [8.53, 8.613, 11.697], [3.447, 0.871, 8.608], [9.447, 6.11, 12.017], [10.239, 3.587, 12.201], [7.796, 4.301, 11.397], [10.332, 0.491, 12.767], [7.42, 2.819, 6.427], [1.883, 1.278, 8.425], [4.363, 4.258, 15.937], [0.444, 3.66, 5.617], [4.423, 2.023, 8.043], [1.805, 4.212, 6.348], [0.62, 0.262, 8.424], [7.0, 0.063, 12.416], [3.784, 10.035, 7.747], [9.432, 7.019, 6.126], [6.34, 7.835, 6.593], [5.778, 0.917, 14.555], [9.938, 4.773, 9.751], [6.296, 7.467, 9.706], [2.87, 8.723, 10.217], [8.34, 2.939, 5.019], [7.462, 1.465, 7.36], [6.162, 8.86, 10.581], [3.78, 1.188, 10.215], [6.857, 3.528, 10.328], [8.072, 7.036, 11.892], [3.262, 5.46, 16.049], [3.541, 6.37, 6.771], [8.438, 3.956, 7.103], [7.85, 0.063, 9.81], [2.795, 9.296, 5.449], [9.425, 4.619, 11.29], [5.598, 9.187, 6.029], [8.166, 10.463, 15.042], [0.24, 7.899, 5.582], [0.699, 9.673, 13.153], [7.862, 3.072, 21.963], [8.059, 6.744, 18.517], [10.195, 6.67, 19.116], [0.588, 10.49, 16.544], [7.862, 10.073, 21.964], [4.024, 1.318, 22.46], [6.609, 5.395, 16.472], [1.358, 6.567, 23.556], [7.906, 1.32, 23.921], [10.39, 6.569, 22.162], [10.39, 3.069, 22.164], [5.326, 4.677, 17.894], [2.653, 4.818, 23.932], [1.359, 3.067, 23.556], [9.096, 8.226, 20.341], [3.585, 4.633, 20.311], [6.63, 0.763, 19.434], [7.906, 4.819, 23.919], [6.613, 3.066, 23.55], [6.479, 8.778, 19.937], [9.276, 4.818, 22.448], [8.708, 3.409, 19.326], [2.949, 6.437, 19.611], [4.976, 10.159, 19.49], [0.212, 1.317, 23.976], [1.32, 5.463, 19.233], [8.936, 10.113, 17.993], [5.466, 1.316, 23.981], [5.395, 6.149, 19.327], [4.259, 2.984, 18.255], [1.359, 10.066, 23.556], [0.212, 4.819, 23.978], [2.612, 6.571, 21.974], [6.922, 3.683, 18.718], [8.458, 6.172, 16.585], [9.143, 5.069, 20.372], [2.856, 2.821, 19.565], [10.388, 10.067, 22.165], [3.735, 8.526, 20.24], [3.915, 1.232, 20.331], [5.137, 10.067, 22.169], [6.613, 6.566, 23.549], [2.653, 1.321, 23.933], [5.466, 8.316, 23.981], [7.028, 6.911, 20.09], [9.276, 1.318, 22.448], [9.252, 1.394, 20.143], [2.611, 3.072, 21.973], [7.863, 6.571, 21.963], [8.167, 10.094, 19.835], [9.585, 4.851, 17.95], [2.654, 8.32, 23.93], [4.025, 8.317, 22.459], [1.364, 2.69, 18.077], [9.517, 9.207, 16.043], [5.466, 4.817, 23.981], [7.905, 8.319, 23.918], [1.763, 4.843, 15.972], [0.144, 0.95, 18.139], [0.138, 3.777, 16.488], [0.212, 8.316, 23.978], [5.137, 3.067, 22.169], [1.308, 7.893, 19.703], [6.613, 10.066, 23.55], [9.276, 8.317, 22.448], [9.289, 2.411, 17.565], [4.834, 10.039, 17.6], [9.501, 5.025, 15.316], [5.137, 6.566, 22.167], [4.024, 4.817, 22.46], [2.611, 10.073, 21.974], [10.166, 7.466, 17.203], [7.927, 7.914, 15.847], [9.899, 2.17, 13.387], [6.733, 1.442, 16.975], [5.417, 8.253, 15.774], [3.581, 6.05, 17.596], [1.999, 9.46, 20.267], [6.312, 4.411, 13.869], [2.884, 1.664, 14.962], [8.03, 2.189, 13.693], [0.339, 2.558, 14.926], [4.057, 9.741, 12.038], [3.55, 2.386, 12.554], [0.897, 6.338, 13.84], [1.515, 0.489, 19.513], [7.018, 6.737, 13.04], [3.461, 6.614, 14.953], [10.457, 8.75, 14.317]]}, "structure_after_r2SCAN": {"cell_angstrom": [10.5, 10.5, 29.0], "elements": "O O O O O O Si O Si Si Si O O O O O Si Si Si O O O O O O Si Si Si O O O Si O O O O Si O O O O Si O O O O Si Si O O Si Si O O Si O O O O O Si Si Si Si O O O Si O O O Si O O Hf O O Hf O Hf O O O Hf O Hf O O O O Hf O Hf Hf Hf Hf O O O O O O Hf O O O Hf O Hf O O O O Hf O O Hf Hf O O O Hf O O Hf O Hf O O O Hf Hf O O O Hf Hf O O O O Hf O O O Ga Ba Ba O Ga Ba Ba O O Ba O Ba O O O O", "tags": "10111001101101000101001001100010000101111001000010001111001111100101010121112212222122111221211121121122211112112222121221122112211122122111222111111111111111111", "positions_angstrom": [[7.953, 2.599, 9.646], [5.072, 6.774, 6.316], [4.955, 6.549, 9.974], [0.975, 8.483, 11.823], [0.502, 9.684, 9.634], [7.881, 7.636, 5.979], [1.552, 8.604, 6.322], [7.55, 6.681, 10.311], [4.569, 5.075, 9.388], [4.148, 9.952, 6.154], [7.254, 0.729, 13.759], [3.707, 4.055, 10.325], [2.979, 3.093, 6.223], [5.735, 2.705, 11.16], [3.766, 5.393, 8.046], [9.77, 1.144, 8.411], [4.413, 2.364, 6.455], [7.488, 9.671, 11.046], [8.202, 1.289, 8.815], [6.033, 4.364, 9.17], [1.189, 4.68, 7.805], [5.832, 3.13, 6.147], [2.168, 10.119, 13.526], [2.469, 7.542, 7.186], [9.342, 5.638, 5.258], [1.375, 8.4, 10.205], [4.074, 2.619, 11.092], [9.357, 4.074, 5.705], [6.7, 7.83, 8.171], [0.802, 9.751, 7.185], [0.971, 6.868, 9.635], [0.252, 5.694, 8.666], [4.373, 0.968, 5.607], [9.897, 6.681, 7.666], [2.63, 5.498, 5.723], [8.532, 8.594, 11.634], [3.447, 0.871, 8.608], [9.393, 6.09, 11.987], [10.207, 3.548, 12.081], [7.742, 4.314, 11.354], [10.294, 0.436, 12.563], [7.42, 2.819, 6.427], [1.883, 1.278, 8.425], [4.388, 4.187, 15.678], [0.444, 3.66, 5.617], [4.423, 2.023, 8.043], [1.805, 4.212, 6.348], [0.62, 0.262, 8.424], [6.971, 0.063, 12.272], [3.784, 10.035, 7.747], [9.432, 7.019, 6.126], [6.34, 7.835, 6.593], [5.764, 0.868, 14.383], [9.897, 4.789, 9.714], [6.287, 7.44, 9.687], [2.914, 8.734, 10.078], [8.34, 2.939, 5.019], [7.462, 1.465, 7.36], [6.149, 8.833, 10.537], [3.75, 1.204, 10.219], [6.832, 3.51, 10.29], [8.038, 7.032, 11.852], [3.325, 5.42, 15.734], [3.541, 6.37, 6.771], [8.438, 3.956, 7.103], [7.838, 0.021, 9.726], [2.795, 9.296, 5.449], [9.373, 4.611, 11.243], [5.598, 9.187, 6.029], [8.163, 10.402, 14.838], [0.24, 7.899, 5.582], [0.714, 9.67, 12.996], [7.976, 3.023, 21.611], [8.111, 6.666, 18.228], [10.27, 6.626, 18.806], [0.677, 10.408, 16.306], [7.976, 10.024, 21.612], [4.138, 1.269, 22.108], [6.649, 5.306, 16.191], [1.472, 6.518, 23.203], [8.02, 1.271, 23.568], [10.504, 6.52, 21.809], [10.503, 3.02, 21.811], [5.356, 4.641, 17.619], [2.767, 4.769, 23.579], [1.473, 3.018, 23.204], [9.191, 8.191, 19.998], [3.704, 4.571, 19.934], [6.708, 0.738, 19.124], [8.02, 4.77, 23.566], [6.727, 3.018, 23.198], [6.563, 8.741, 19.583], [9.39, 4.769, 22.096], [8.758, 3.369, 19.04], [3.028, 6.404, 19.276], [5.067, 10.117, 19.134], [0.326, 1.268, 23.624], [1.4, 5.423, 18.918], [8.993, 10.094, 17.68], [5.58, 1.268, 23.629], [5.421, 6.172, 18.988], [4.338, 2.889, 17.915], [1.473, 10.018, 23.204], [0.326, 4.77, 23.625], [2.726, 6.522, 21.622], [6.972, 3.701, 18.468], [8.495, 6.096, 16.291], [9.262, 5.015, 20.052], [2.943, 2.751, 19.228], [10.502, 10.018, 21.812], [3.824, 8.493, 19.887], [4.021, 1.182, 19.995], [5.251, 10.018, 21.816], [6.726, 6.517, 23.197], [2.767, 1.272, 23.58], [5.579, 8.267, 23.629], [7.066, 6.868, 19.768], [9.39, 1.269, 22.096], [9.349, 1.331, 19.834], [2.725, 3.023, 21.621], [7.977, 6.522, 21.611], [8.235, 10.047, 19.506], [9.632, 4.812, 17.651], [2.768, 8.271, 23.578], [4.139, 8.268, 22.106], [1.455, 2.644, 17.724], [9.561, 9.147, 15.828], [5.58, 4.768, 23.629], [8.019, 8.27, 23.566], [1.824, 4.822, 15.656], [0.214, 0.929, 17.849], [0.198, 3.764, 16.204], [0.325, 8.267, 23.626], [5.251, 3.018, 21.816], [1.398, 7.876, 19.35], [6.727, 10.017, 23.198], [9.39, 8.268, 22.096], [9.346, 2.383, 17.3], [4.904, 10.028, 17.255], [9.58, 4.996, 15.023], [5.251, 6.518, 21.814], [4.138, 4.768, 22.108], [2.725, 10.024, 21.622], [10.216, 7.409, 16.913], [7.98, 7.854, 15.604], [9.892, 2.106, 13.23], [6.79, 1.489, 16.708], [5.542, 8.249, 15.345], [3.626, 6.026, 17.264], [2.101, 9.439, 19.91], [6.149, 4.358, 13.665], [2.934, 1.598, 14.98], [8.02, 2.166, 13.558], [0.367, 2.451, 14.738], [4.059, 9.742, 11.97], [3.55, 2.495, 12.562], [1.006, 6.298, 13.56], [1.614, 0.5, 19.216], [6.924, 6.785, 12.955], [3.583, 6.528, 14.607], [10.497, 8.697, 14.116]]}, "run_times": ["melt and quench of 2 cells with the learned potential PET-MAD, 64 runs (161 atoms): 2,061 to 5,702 s each on 4 vCPUs (AMD EPYC, Intel Xeon).", "r²SCAN relaxation, 128 runs (161 atoms): 118 to 1,322 s each on 16 vCPUs (AMD EPYC, Intel Xeon).", "HSE06 single point, 4 runs (161 atoms): 533 to 965 s each on 16 vCPUs (AMD EPYC, Intel Xeon)."]}